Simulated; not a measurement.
{"material": "amorphous ZnZrO₃ on 4H-SiC", "family": "amorphous insulators on GaN and silicon carbide", "design": {"channel": "4H-SiC", "host": "Zr", "guest": "Zn", "share": 0.5, "nitrogen": 0}, "what": "one periodic stack of amorphous ZnZrO₃ and 4H-SiC(0001), with two interfaces", "formula": "Zn21Zr21C120H24O75Si120", "method": "Quenched from the melt with the learned potential PET-MAD, and partly relaxed in r²SCAN with the channel's inner planes held. The barriers use this stack's line-up, HSE06 edges for the channel, and dielectric-dependent PBE0 edges for the vibrating glass. The channel is two mirrored halves, whose backs are capped with hydrogen and face each other across a gap.", "check_against_measurements": {"summary": "Barriers for holes were compared with 18 photoemission values from three groups, mostly of simple oxides on GaN. A change of insulator within one group's values was 0.63 eV off, against 1.03 eV for predicting no change, but among the metal oxides alone it was hardly better than predicting no change. Barriers for electrons failed the same check (1.6 eV off, no better than no change), and oxynitrides, the interface's own dipole and the other properties are unchecked.", "properties": {"barrier for holes": {"bar": "missed, with an error in a change of 0.63 eV, where 0.5 was allowed and predicting no change gives 1.03", "least_change_taken_as_resolved": "0.65 eV"}}, "failed": {"barrier for electrons": "an error in a change of 1.63 eV, against a bar of 0.50 and 1.60 for predicting no change"}}, "known_limit": "Against 12 measured cases on GaN and SiC, ten of this method's conduction edges were within about 0.8 eV, as often high as low. MgO's was about 3 eV too low, and that of an oxide of Al and Ti 1.5 eV too high. So a change in the barrier for electrons between insulators was no better than predicting none.", "caveats": ["By our own rule, a cell is partly crystallised if its cations' strongest Bragg peak is over half a perfect crystal's. Glassy ones have 0.15 to 0.4 of it, and some lie between.", "The hybrid's gaps of these glasses can miss those of real films by about 2 eV either way. Silica's is 9.9 eV against a measured 8.9 (Afanas'ev and Stesmans, 2000), and MgO's barriers on GaN are 2.3 eV for holes and 0.1 for electrons, against a measured 1.2 and 2.8 (Supardan and colleagues, 2019)."], "quench_ps": 14.1, "partly_crystallised": false, "strongest_bragg_peak_of_the_cations": 0.207, "barriers_ev": {"electrons": -0.102, "holes": 2.034}, "r2scan_gap_at_one_k_point_ev": 2.488, "largest_force_left_ev_angstrom": 0.079, "structure_from_learned_potential": {"lattice_angstrom": [[9.228, 5.328, 0.0], [-9.228, 5.328, 0.0], [0.0, 0.0, 44.453]], "sites_fractional": [["Si", 0.9977, 0.4988, 0.6173], ["Si", 0.1669, 0.8357, 0.6163], ["Si", 0.9966, 0.9981, 0.6166], ["Si", 0.1671, 0.3357, 0.6174], ["Si", 0.3307, 0.6664, 0.6179], ["Si", 0.3318, 0.1681, 0.6168], ["Si", 0.5015, 0.5026, 0.6181], ["Si", 0.6661, 0.8321, 0.616], ["Si", 0.4988, 0.9981, 0.6162], ["Si", 0.6644, 0.3333, 0.6178], ["Si", 0.833, 0.6668, 0.6156], ["Si", 0.8345, 0.1732, 0.6168], ["C", 0.1646, 0.6667, 0.6032], ["C", 0.3331, 0.0015, 0.6025], ["C", 0.1643, 0.1668, 0.6031], ["C", 0.334, 0.502, 0.6033], ["C", 0.4983, 0.8308, 0.6027], ["C", 0.4991, 0.3341, 0.6032], ["C", 0.6671, 0.6673, 0.6022], ["C", 0.832, 0.0025, 0.603], ["C", 0.6649, 0.1675, 0.6028], ["C", 0.8319, 0.4986, 0.6029], ["C", 0.9999, 0.8337, 0.6019], ["C", 0.0013, 0.3362, 0.6025], ["Si", 0.1661, 0.6663, 0.5602], ["Si", 0.3333, 0.0004, 0.5599], ["Si", 0.1662, 0.1669, 0.5602], ["Si", 0.3336, 0.5006, 0.5605], ["Si", 0.4994, 0.8323, 0.56], ["Si", 0.4999, 0.3335, 0.5604], ["Si", 0.6664, 0.6665, 0.5599], ["Si", 0.8331, 0.0006, 0.5601], ["Si", 0.6662, 0.167, 0.5602], ["Si", 0.833, 0.4994, 0.5601], ["Si", 0.0001, 0.8334, 0.5597], ["Si", 0.0004, 0.334, 0.56], ["C", 0.1667, 0.5, 0.5458], ["C", 0.3333, 0.8333, 0.5458], ["C", 0.1667, 1.0, 0.5458], ["C", 0.3333, 0.3333, 0.5458], ["C", 0.5, 0.6667, 0.5458], ["C", 0.5, 0.1667, 0.5458], ["C", 0.6667, 0.5, 0.5458], ["C", 0.8333, 0.8333, 0.5458], ["C", 0.6667, 1.0, 0.5458], ["C", 0.8333, 0.3333, 0.5458], ["C", 0.0, 0.6667, 0.5458], ["C", 0.0, 0.1667, 0.5458], ["Si", 0.1667, 0.5, 0.5032], ["Si", 0.3333, 0.8333, 0.5032], ["Si", 0.1667, 1.0, 0.5032], ["Si", 0.3333, 0.3333, 0.5032], ["Si", 0.5, 0.6667, 0.5032], ["Si", 0.5, 0.1667, 0.5032], ["Si", 0.6667, 0.5, 0.5032], ["Si", 0.8333, 0.8333, 0.5032], ["Si", 0.6667, 1.0, 0.5032], ["Si", 0.8333, 0.3333, 0.5032], ["Si", 0.0, 0.6667, 0.5032], ["Si", 0.0, 0.1667, 0.5032], ["C", 0.1667, 0.6667, 0.489], ["C", 0.3333, 0.0, 0.489], ["C", 0.1667, 0.1667, 0.489], ["C", 0.3333, 0.5, 0.489], ["C", 0.5, 0.8333, 0.489], ["C", 0.5, 0.3333, 0.489], ["C", 0.6667, 0.6667, 0.489], ["C", 0.8333, 0.0, 0.489], ["C", 0.6667, 0.1667, 0.489], ["C", 0.8333, 0.5, 0.489], ["C", 0.0, 0.8333, 0.489], ["C", 0.0, 0.3333, 0.489], ["Si", 0.1667, 0.6667, 0.4465], ["Si", 0.3333, 0.0, 0.4465], ["Si", 0.1667, 0.1667, 0.4465], ["Si", 0.3333, 0.5, 0.4465], ["Si", 0.5, 0.8333, 0.4465], ["Si", 0.5, 0.3333, 0.4465], ["Si", 0.6667, 0.6667, 0.4465], ["Si", 0.8333, 0.0, 0.4465], ["Si", 0.6667, 0.1667, 0.4465], ["Si", 0.8333, 0.5, 0.4465], ["Si", 0.0, 0.8333, 0.4465], ["Si", 0.0, 0.3333, 0.4465], ["C", 1.0, 0.5, 0.4325], ["C", 0.1667, 0.8333, 0.4325], ["C", 0.0, 0.0, 0.4325], ["C", 0.1667, 0.3333, 0.4325], ["C", 0.3333, 0.6667, 0.4325], ["C", 0.3333, 0.1667, 0.4325], ["C", 0.5, 0.5, 0.4325], ["C", 0.6667, 0.8333, 0.4325], ["C", 0.5, 1.0, 0.4325], ["C", 0.6667, 0.3333, 0.4325], ["C", 0.8333, 0.6667, 0.4325], ["C", 0.8333, 0.1667, 0.4325], ["Si", 1.0, 0.5, 0.3899], ["Si", 0.1667, 0.8333, 0.3899], ["Si", 0.0, 0.0, 0.3899], ["Si", 0.1667, 0.3333, 0.3899], ["Si", 0.3333, 0.6667, 0.3899], ["Si", 0.3333, 0.1667, 0.3899], ["Si", 0.5, 0.5, 0.3899], ["Si", 0.6667, 0.8333, 0.3899], ["Si", 0.5, 1.0, 0.3899], ["Si", 0.6667, 0.3333, 0.3899], ["Si", 0.8333, 0.6667, 0.3899], ["Si", 0.8333, 0.1667, 0.3899], ["C", 0.1667, 0.6667, 0.3757], ["C", 0.3333, 0.0, 0.3757], ["C", 0.1667, 0.1667, 0.3757], ["C", 0.3333, 0.5, 0.3757], ["C", 0.5, 0.8333, 0.3757], ["C", 0.5, 0.3333, 0.3757], ["C", 0.6667, 0.6667, 0.3757], ["C", 0.8333, 0.0, 0.3757], ["C", 0.6667, 0.1667, 0.3757], ["C", 0.8333, 0.5, 0.3757], ["C", 0.0, 0.8333, 0.3757], ["C", 0.0, 0.3333, 0.3757], ["H", 0.1667, 0.6667, 0.3517], ["H", 0.3333, 0.0, 0.3517], ["H", 0.1667, 0.1667, 0.3517], ["H", 0.3333, 0.5, 0.3517], ["H", 0.5, 0.8333, 0.3517], ["H", 0.5, 0.3333, 0.3517], ["H", 0.6667, 0.6667, 0.3517], ["H", 0.8333, 0.0, 0.3517], ["H", 0.6667, 0.1667, 0.3517], ["H", 0.8333, 0.5, 0.3517], ["H", 0.0, 0.8333, 0.3517], ["H", 0.0, 0.3333, 0.3517], ["Si", 0.0022, 0.5014, 0.0001], ["Si", 0.1681, 0.836, 0.9986], ["Si", 0.0014, 0.0026, 0.001], ["Si", 0.1688, 0.3376, 0.9996], ["Si", 0.34, 0.673, 0.9992], ["Si", 0.3334, 0.1676, 0.999], ["Si", 0.4998, 0.5021, 0.9999], ["Si", 0.6698, 0.8371, 0.0002], ["Si", 0.5029, 0.0028, 0.9986], ["Si", 0.6668, 0.3346, 0.9999], ["Si", 0.8362, 0.6683, 0.9987], ["Si", 0.8366, 0.1683, 0.0005], ["C", 0.1699, 0.6698, 0.0128], ["C", 0.3352, 0.0014, 0.013], ["C", 0.1692, 0.1701, 0.0138], ["C", 0.3354, 0.5043, 0.0141], ["C", 0.5032, 0.8381, 0.014], ["C", 0.5001, 0.3344, 0.0135], ["C", 0.6691, 0.6684, 0.0133], ["C", 0.8353, 0.0021, 0.0148], ["C", 0.6679, 0.1686, 0.0135], ["C", 0.834, 0.501, 0.0137], ["C", 0.0015, 0.8342, 0.0137], ["C", 0.0019, 0.3356, 0.0143], ["Si", 0.1674, 0.6674, 0.0561], ["Si", 0.3336, 0.0, 0.056], ["Si", 0.1674, 0.1675, 0.0564], ["Si", 0.3337, 0.5009, 0.0565], ["Si", 0.5003, 0.8343, 0.0565], ["Si", 0.4998, 0.3333, 0.0563], ["Si", 0.6673, 0.6669, 0.0562], ["Si", 0.8336, 0.0003, 0.0569], ["Si", 0.6666, 0.1669, 0.0564], ["Si", 0.8332, 0.5001, 0.0564], ["Si", 0.0001, 0.8331, 0.0563], ["Si", 0.0004, 0.3337, 0.0566], ["C", 0.1667, 0.5, 0.0707], ["C", 0.3333, 0.8333, 0.0707], ["C", 0.1667, 1.0, 0.0707], ["C", 0.3333, 0.3333, 0.0707], ["C", 0.5, 0.6667, 0.0707], ["C", 0.5, 0.1667, 0.0707], ["C", 0.6667, 0.5, 0.0707], ["C", 0.8333, 0.8333, 0.0707], ["C", 0.6667, 1.0, 0.0707], ["C", 0.8333, 0.3333, 0.0707], ["C", 0.0, 0.6667, 0.0707], ["C", 0.0, 0.1667, 0.0707], ["Si", 0.1667, 0.5, 0.1133], ["Si", 0.3333, 0.8333, 0.1133], ["Si", 0.1667, 1.0, 0.1133], ["Si", 0.3333, 0.3333, 0.1133], ["Si", 0.5, 0.6667, 0.1133], ["Si", 0.5, 0.1667, 0.1133], ["Si", 0.6667, 0.5, 0.1133], ["Si", 0.8333, 0.8333, 0.1133], ["Si", 0.6667, 1.0, 0.1133], ["Si", 0.8333, 0.3333, 0.1133], ["Si", 0.0, 0.6667, 0.1133], ["Si", 0.0, 0.1667, 0.1133], ["C", 0.1667, 0.6667, 0.1275], ["C", 0.3333, 0.0, 0.1275], ["C", 0.1667, 0.1667, 0.1275], ["C", 0.3333, 0.5, 0.1275], ["C", 0.5, 0.8333, 0.1275], ["C", 0.5, 0.3333, 0.1275], ["C", 0.6667, 0.6667, 0.1275], ["C", 0.8333, 0.0, 0.1275], ["C", 0.6667, 0.1667, 0.1275], ["C", 0.8333, 0.5, 0.1275], ["C", 0.0, 0.8333, 0.1275], ["C", 0.0, 0.3333, 0.1275], ["Si", 0.1667, 0.6667, 0.1699], ["Si", 0.3333, 0.0, 0.1699], ["Si", 0.1667, 0.1667, 0.1699], ["Si", 0.3333, 0.5, 0.1699], ["Si", 0.5, 0.8333, 0.1699], ["Si", 0.5, 0.3333, 0.1699], ["Si", 0.6667, 0.6667, 0.1699], ["Si", 0.8333, 0.0, 0.1699], ["Si", 0.6667, 0.1667, 0.1699], ["Si", 0.8333, 0.5, 0.1699], ["Si", 0.0, 0.8333, 0.1699], ["Si", 0.0, 0.3333, 0.1699], ["C", 1.0, 0.5, 0.184], ["C", 0.1667, 0.8333, 0.184], ["C", 0.0, 0.0, 0.184], ["C", 0.1667, 0.3333, 0.184], ["C", 0.3333, 0.6667, 0.184], ["C", 0.3333, 0.1667, 0.184], ["C", 0.5, 0.5, 0.184], ["C", 0.6667, 0.8333, 0.184], ["C", 0.5, 1.0, 0.184], ["C", 0.6667, 0.3333, 0.184], ["C", 0.8333, 0.6667, 0.184], ["C", 0.8333, 0.1667, 0.184], ["Si", 1.0, 0.5, 0.2266], ["Si", 0.1667, 0.8333, 0.2266], ["Si", 0.0, 0.0, 0.2266], ["Si", 0.1667, 0.3333, 0.2266], ["Si", 0.3333, 0.6667, 0.2266], ["Si", 0.3333, 0.1667, 0.2266], ["Si", 0.5, 0.5, 0.2266], ["Si", 0.6667, 0.8333, 0.2266], ["Si", 0.5, 1.0, 0.2266], ["Si", 0.6667, 0.3333, 0.2266], ["Si", 0.8333, 0.6667, 0.2266], ["Si", 0.8333, 0.1667, 0.2266], ["C", 0.1667, 0.6667, 0.2408], ["C", 0.3333, 0.0, 0.2408], ["C", 0.1667, 0.1667, 0.2408], ["C", 0.3333, 0.5, 0.2408], ["C", 0.5, 0.8333, 0.2408], ["C", 0.5, 0.3333, 0.2408], ["C", 0.6667, 0.6667, 0.2408], ["C", 0.8333, 0.0, 0.2408], ["C", 0.6667, 0.1667, 0.2408], ["C", 0.8333, 0.5, 0.2408], ["C", 0.0, 0.8333, 0.2408], ["C", 0.0, 0.3333, 0.2408], ["H", 0.1667, 0.6667, 0.2648], ["H", 0.3333, 0.0, 0.2648], ["H", 0.1667, 0.1667, 0.2648], ["H", 0.3333, 0.5, 0.2648], ["H", 0.5, 0.8333, 0.2648], ["H", 0.5, 0.3333, 0.2648], ["H", 0.6667, 0.6667, 0.2648], ["H", 0.8333, 0.0, 0.2648], ["H", 0.6667, 0.1667, 0.2648], ["H", 0.8333, 0.5, 0.2648], ["H", 0.0, 0.8333, 0.2648], ["H", 0.0, 0.3333, 0.2648], ["Zr", 0.4082, 0.3601, 0.803], ["O", 0.0063, 0.0758, 0.8229], ["O", 0.4996, 0.2519, 0.8397], ["O", 0.5125, 0.5083, 0.6543], ["Zn", 0.1567, 0.0034, 0.9414], ["Zr", 0.0916, 0.3109, 0.8344], ["O", 0.9937, 0.7998, 0.8223], ["O", 0.5074, 0.0051, 0.9608], ["Zr", 0.6949, 0.2678, 0.8197], ["O", 0.3251, 0.1687, 0.654], ["O", 0.9854, 0.1939, 0.8748], ["O", 0.8335, 0.6479, 0.7702], ["O", 0.66, 0.1203, 0.699], ["O", 0.611, 0.3581, 0.7885], ["Zn", 0.1895, 0.5563, 0.795], ["O", 0.5093, 0.5194, 0.77], ["O", 0.5031, 0.323, 0.7179], ["O", 0.364, 0.708, 0.7763], ["O", 0.1707, 0.8421, 0.6537], ["Zn", 0.1533, 0.2002, 0.8946], ["O", 0.1774, 0.3542, 0.9632], ["O", 0.7882, 0.3108, 0.904], ["O", 0.8688, 0.149, 0.7563], ["O", 0.317, 0.9949, 0.8195], ["O", 0.0435, 0.5396, 0.7667], ["O", 0.8267, 0.9615, 0.7055], ["O", 0.4922, 0.8421, 0.716], ["Zn", 0.989, 0.0987, 0.7318], ["O", 0.1695, 0.8507, 0.7696], ["Zn", 0.8519, 0.331, 0.9432], ["Zr", 0.1239, 0.9816, 0.7984], ["O", 0.8298, 0.7802, 0.8668], ["O", 0.3067, 0.9894, 0.7042], ["O", 0.3622, 0.6856, 0.962], ["Zr", 0.8181, 0.0266, 0.7962], ["O", 0.9882, 0.3524, 0.7074], ["O", 0.9913, 0.9826, 0.6534], ["Zn", 0.0228, 0.8199, 0.8809], ["O", 0.4512, 0.0342, 0.7547], ["O", 0.1372, 0.5232, 0.8402], ["O", 0.3319, 0.3545, 0.9067], ["O", 0.4951, 0.5003, 0.9629], ["O", 0.7326, 0.295, 0.7415], ["Zr", 0.7993, 0.3294, 0.6897], ["Zn", 0.4938, 0.1675, 0.939], ["Zn", 0.3513, 0.143, 0.7381], ["O", 0.2793, 0.299, 0.8476], ["O", 0.1707, 0.3486, 0.654], ["Zn", 0.9162, 0.9881, 0.8649], ["O", 0.8451, 0.5286, 0.7124], ["O", 0.9888, 0.8213, 0.7055], ["O", 0.3304, 0.1582, 0.9619], ["O", 0.6743, 0.851, 0.9638], ["O", 0.2899, 0.1756, 0.7799], ["O", 0.6558, 0.5008, 0.8991], ["Zn", 0.7969, 0.801, 0.7519], ["O", 0.0108, 0.6422, 0.8968], ["Zr", 0.472, 0.3636, 0.8739], ["Zr", 0.1752, 0.4848, 0.6856], ["Zr", 0.7904, 0.658, 0.8191], ["O", 0.6736, 0.8306, 0.6533], ["Zr", 0.323, 0.5018, 0.9344], ["O", 0.8363, 0.1915, 0.6532], ["O", 0.8388, 0.6713, 0.6526], ["Zr", 0.6631, 0.4514, 0.7456], ["O", 0.7228, 0.8183, 0.8153], ["O", 0.73, 0.9727, 0.908], ["O", 0.0645, 0.9992, 0.9032], ["O", 0.2124, 0.8683, 0.869], ["O", 0.2211, 0.5598, 0.905], ["Zr", 0.4766, 0.6651, 0.7434], ["Zn", 0.7195, 0.011, 0.6742], ["O", 0.492, 0.9785, 0.6526], ["Zr", 0.531, 0.8572, 0.9304], ["Zn", 0.6743, 0.6969, 0.8927], ["Zn", 0.4866, 0.3446, 0.6758], ["O", 0.5132, 0.6714, 0.9127], ["O", 0.3232, 0.5284, 0.7164], ["Zn", 0.781, 0.1494, 0.8853], ["O", 0.1579, 0.6754, 0.7055], ["O", 0.962, 0.9676, 0.7695], ["Zn", 0.8544, 0.0104, 0.9421], ["O", 0.1715, 0.148, 0.7165], ["O", 0.4001, 0.7942, 0.8364], ["Zr", 0.2287, 0.6869, 0.8724], ["O", 0.1613, 0.8375, 0.9614], ["O", 0.9921, 0.4951, 0.6552], ["O", 0.8388, 0.6597, 0.9614], ["O", 0.8413, 0.168, 0.9638], ["Zr", 0.787, 0.7778, 0.6855], ["O", 0.6656, 0.3366, 0.6551], ["O", 0.5498, 0.5429, 0.8381], ["Zr", 0.3927, 0.9055, 0.7912], ["Zn", 0.0169, 0.6642, 0.9402], ["Zr", 0.1571, 0.0219, 0.6833], ["Zn", 0.002, 0.6695, 0.675], ["Zr", 0.0336, 0.6899, 0.7415], ["O", 0.662, 0.3319, 0.962], ["Zn", 0.6613, 0.5067, 0.9431], ["O", 0.662, 0.6575, 0.7209], ["O", 0.4255, 0.8806, 0.8956], ["O", 0.0014, 0.0055, 0.9643], ["Zr", 0.421, 0.0308, 0.8636], ["Zr", 0.6389, 0.0507, 0.7415], ["O", 0.662, 0.8756, 0.7608], ["Zn", 0.8296, 0.4797, 0.8822], ["O", 0.796, 0.4788, 0.8382], ["O", 0.6396, 0.1186, 0.8536], ["O", 0.2262, 0.3924, 0.7978], ["O", 0.6261, 0.0552, 0.7949], ["Zn", 0.5233, 0.7156, 0.8298], ["O", 0.8865, 0.2464, 0.8153], ["O", 0.3144, 0.6674, 0.6554], ["Zn", 0.9364, 0.351, 0.7516], ["O", 0.4436, 0.1733, 0.8968], ["O", 0.9999, 0.5007, 0.9632], ["Zr", 0.3574, 0.8521, 0.6858]]}, "structure_after_r2scan": {"lattice_angstrom": [[9.228, 5.328, 0.0], [-9.228, 5.328, 0.0], [0.0, 0.0, 44.453]], "sites_fractional": [["Si", 0.9974, 0.4972, 0.6171], ["Si", 0.1666, 0.8343, 0.6161], ["Si", 0.9968, 0.9971, 0.6164], ["Si", 0.1668, 0.334, 0.6171], ["Si", 0.3303, 0.6649, 0.6177], ["Si", 0.3311, 0.1663, 0.6167], ["Si", 0.5018, 0.5015, 0.6182], ["Si", 0.6661, 0.831, 0.6159], ["Si", 0.4984, 0.9969, 0.6162], ["Si", 0.6643, 0.3317, 0.6177], ["Si", 0.8331, 0.6656, 0.6153], ["Si", 0.8342, 0.1715, 0.6165], ["C", 0.1645, 0.6656, 0.6031], ["C", 0.333, 0.0004, 0.6025], ["C", 0.1643, 0.1657, 0.603], ["C", 0.3343, 0.5008, 0.6034], ["C", 0.4982, 0.8299, 0.6028], ["C", 0.4988, 0.3329, 0.6034], ["C", 0.6669, 0.6661, 0.6022], ["C", 0.8319, 0.0013, 0.603], ["C", 0.6646, 0.166, 0.6028], ["C", 0.8317, 0.4974, 0.6029], ["C", 0.9998, 0.8326, 0.6019], ["C", 0.0011, 0.3347, 0.6023], ["Si", 0.166, 0.6661, 0.5602], ["Si", 0.3333, 0.0003, 0.56], ["Si", 0.1662, 0.1666, 0.5602], ["Si", 0.3338, 0.5004, 0.5605], ["Si", 0.4995, 0.8321, 0.5601], ["Si", 0.4998, 0.3332, 0.5604], ["Si", 0.6663, 0.6663, 0.5599], ["Si", 0.8331, 0.0004, 0.5601], ["Si", 0.666, 0.1666, 0.5602], ["Si", 0.8329, 0.4991, 0.5601], ["Si", 0.0001, 0.8332, 0.5597], ["Si", 0.0004, 0.3338, 0.56], ["C", 0.1667, 0.5, 0.5458], ["C", 0.3333, 0.8333, 0.5458], ["C", 0.1667, 1.0, 0.5458], ["C", 0.3333, 0.3333, 0.5458], ["C", 0.5, 0.6667, 0.5458], ["C", 0.5, 0.1667, 0.5458], ["C", 0.6667, 0.5, 0.5458], ["C", 0.8333, 0.8333, 0.5458], ["C", 0.6667, 1.0, 0.5458], ["C", 0.8333, 0.3333, 0.5458], ["C", 0.0, 0.6667, 0.5458], ["C", 0.0, 0.1667, 0.5458], ["Si", 0.1667, 0.5, 0.5032], ["Si", 0.3333, 0.8333, 0.5032], ["Si", 0.1667, 1.0, 0.5032], ["Si", 0.3333, 0.3333, 0.5032], ["Si", 0.5, 0.6667, 0.5032], ["Si", 0.5, 0.1667, 0.5032], ["Si", 0.6667, 0.5, 0.5032], ["Si", 0.8333, 0.8333, 0.5032], ["Si", 0.6667, 1.0, 0.5032], ["Si", 0.8333, 0.3333, 0.5032], ["Si", 0.0, 0.6667, 0.5032], ["Si", 0.0, 0.1667, 0.5032], ["C", 0.1667, 0.6667, 0.489], ["C", 0.3333, 0.0, 0.489], ["C", 0.1667, 0.1667, 0.489], ["C", 0.3333, 0.5, 0.489], ["C", 0.5, 0.8333, 0.489], ["C", 0.5, 0.3333, 0.489], ["C", 0.6667, 0.6667, 0.489], ["C", 0.8333, 0.0, 0.489], ["C", 0.6667, 0.1667, 0.489], ["C", 0.8333, 0.5, 0.489], ["C", 0.0, 0.8333, 0.489], ["C", 0.0, 0.3333, 0.489], ["Si", 0.1667, 0.6667, 0.4465], ["Si", 0.3333, 0.0, 0.4465], ["Si", 0.1667, 0.1667, 0.4465], ["Si", 0.3333, 0.5, 0.4465], ["Si", 0.5, 0.8333, 0.4465], ["Si", 0.5, 0.3333, 0.4465], ["Si", 0.6667, 0.6667, 0.4465], ["Si", 0.8333, 0.0, 0.4465], ["Si", 0.6667, 0.1667, 0.4465], ["Si", 0.8333, 0.5, 0.4465], ["Si", 0.0, 0.8333, 0.4465], ["Si", 0.0, 0.3333, 0.4465], ["C", 1.0, 0.5, 0.4325], ["C", 0.1667, 0.8333, 0.4325], ["C", 0.0, 0.0, 0.4325], ["C", 0.1667, 0.3333, 0.4325], ["C", 0.3333, 0.6667, 0.4325], ["C", 0.3333, 0.1667, 0.4325], ["C", 0.5, 0.5, 0.4325], ["C", 0.6667, 0.8333, 0.4325], ["C", 0.5, 1.0, 0.4325], ["C", 0.6667, 0.3333, 0.4325], ["C", 0.8333, 0.6667, 0.4325], ["C", 0.8333, 0.1667, 0.4325], ["Si", 1.0, 0.5, 0.3899], ["Si", 0.1667, 0.8333, 0.3899], ["Si", 0.0, 0.0, 0.3899], ["Si", 0.1667, 0.3333, 0.3899], ["Si", 0.3333, 0.6667, 0.3899], ["Si", 0.3333, 0.1667, 0.3899], ["Si", 0.5, 0.5, 0.3899], ["Si", 0.6667, 0.8333, 0.3899], ["Si", 0.5, 1.0, 0.3899], ["Si", 0.6667, 0.3333, 0.3899], ["Si", 0.8333, 0.6667, 0.3899], ["Si", 0.8333, 0.1667, 0.3899], ["C", 0.1667, 0.6667, 0.3757], ["C", 0.3333, 0.0, 0.3757], ["C", 0.1667, 0.1667, 0.3757], ["C", 0.3333, 0.5, 0.3757], ["C", 0.5, 0.8333, 0.3757], ["C", 0.5, 0.3333, 0.3757], ["C", 0.6667, 0.6667, 0.3757], ["C", 0.8333, 0.0, 0.3757], ["C", 0.6667, 0.1667, 0.3757], ["C", 0.8333, 0.5, 0.3757], ["C", 0.0, 0.8333, 0.3757], ["C", 0.0, 0.3333, 0.3757], ["H", 0.1667, 0.6667, 0.3517], ["H", 0.3333, 0.0, 0.3517], ["H", 0.1667, 0.1667, 0.3517], ["H", 0.3333, 0.5, 0.3517], ["H", 0.5, 0.8333, 0.3517], ["H", 0.5, 0.3333, 0.3517], ["H", 0.6667, 0.6667, 0.3517], ["H", 0.8333, 0.0, 0.3517], ["H", 0.6667, 0.1667, 0.3517], ["H", 0.8333, 0.5, 0.3517], ["H", 0.0, 0.8333, 0.3517], ["H", 0.0, 0.3333, 0.3517], ["Si", 0.0009, 0.4993, 0.0001], ["Si", 0.1669, 0.8342, 0.9987], ["Si", 0.9998, 0.0006, 0.0009], ["Si", 0.1669, 0.3346, 0.9998], ["Si", 0.338, 0.67, 0.9993], ["Si", 0.3322, 0.1654, 0.9991], ["Si", 0.4986, 0.4997, 0.0001], ["Si", 0.6681, 0.8346, 0.0004], ["Si", 0.5012, 0.0003, 0.9989], ["Si", 0.6657, 0.3324, 0.0001], ["Si", 0.8349, 0.6665, 0.9988], ["Si", 0.835, 0.1663, 0.0006], ["C", 0.1687, 0.668, 0.0128], ["C", 0.3341, 0.9996, 0.0132], ["C", 0.1677, 0.1677, 0.0138], ["C", 0.334, 0.5018, 0.014], ["C", 0.5015, 0.8354, 0.014], ["C", 0.4991, 0.3325, 0.0135], ["C", 0.6678, 0.6665, 0.0133], ["C", 0.834, 0.0002, 0.0148], ["C", 0.6667, 0.1666, 0.0135], ["C", 0.8332, 0.4994, 0.0137], ["C", 0.0004, 0.8329, 0.0136], ["C", 0.0006, 0.3336, 0.0143], ["Si", 0.1672, 0.6671, 0.0561], ["Si", 0.3333, 0.9996, 0.0561], ["Si", 0.1671, 0.167, 0.0564], ["Si", 0.3334, 0.5005, 0.0565], ["Si", 0.5, 0.8338, 0.0565], ["Si", 0.4996, 0.3329, 0.0564], ["Si", 0.6671, 0.6666, 0.0562], ["Si", 0.8334, 1.0, 0.0569], ["Si", 0.6664, 0.1665, 0.0564], ["Si", 0.833, 0.4998, 0.0564], ["Si", 0.9999, 0.8328, 0.0563], ["Si", 0.0001, 0.3334, 0.0566], ["C", 0.1667, 0.5, 0.0707], ["C", 0.3333, 0.8333, 0.0707], ["C", 0.1667, 1.0, 0.0707], ["C", 0.3333, 0.3333, 0.0707], ["C", 0.5, 0.6667, 0.0707], ["C", 0.5, 0.1667, 0.0707], ["C", 0.6667, 0.5, 0.0707], ["C", 0.8333, 0.8333, 0.0707], ["C", 0.6667, 1.0, 0.0707], ["C", 0.8333, 0.3333, 0.0707], ["C", 0.0, 0.6667, 0.0707], ["C", 0.0, 0.1667, 0.0707], ["Si", 0.1667, 0.5, 0.1133], ["Si", 0.3333, 0.8333, 0.1133], ["Si", 0.1667, 1.0, 0.1133], ["Si", 0.3333, 0.3333, 0.1133], ["Si", 0.5, 0.6667, 0.1133], ["Si", 0.5, 0.1667, 0.1133], ["Si", 0.6667, 0.5, 0.1133], ["Si", 0.8333, 0.8333, 0.1133], ["Si", 0.6667, 1.0, 0.1133], ["Si", 0.8333, 0.3333, 0.1133], ["Si", 0.0, 0.6667, 0.1133], ["Si", 0.0, 0.1667, 0.1133], ["C", 0.1667, 0.6667, 0.1275], ["C", 0.3333, 0.0, 0.1275], ["C", 0.1667, 0.1667, 0.1275], ["C", 0.3333, 0.5, 0.1275], ["C", 0.5, 0.8333, 0.1275], ["C", 0.5, 0.3333, 0.1275], ["C", 0.6667, 0.6667, 0.1275], ["C", 0.8333, 0.0, 0.1275], ["C", 0.6667, 0.1667, 0.1275], ["C", 0.8333, 0.5, 0.1275], ["C", 0.0, 0.8333, 0.1275], ["C", 0.0, 0.3333, 0.1275], ["Si", 0.1667, 0.6667, 0.1699], ["Si", 0.3333, 0.0, 0.1699], ["Si", 0.1667, 0.1667, 0.1699], ["Si", 0.3333, 0.5, 0.1699], ["Si", 0.5, 0.8333, 0.1699], ["Si", 0.5, 0.3333, 0.1699], ["Si", 0.6667, 0.6667, 0.1699], ["Si", 0.8333, 0.0, 0.1699], ["Si", 0.6667, 0.1667, 0.1699], ["Si", 0.8333, 0.5, 0.1699], ["Si", 0.0, 0.8333, 0.1699], ["Si", 0.0, 0.3333, 0.1699], ["C", 1.0, 0.5, 0.184], ["C", 0.1667, 0.8333, 0.184], ["C", 0.0, 0.0, 0.184], ["C", 0.1667, 0.3333, 0.184], ["C", 0.3333, 0.6667, 0.184], ["C", 0.3333, 0.1667, 0.184], ["C", 0.5, 0.5, 0.184], ["C", 0.6667, 0.8333, 0.184], ["C", 0.5, 1.0, 0.184], ["C", 0.6667, 0.3333, 0.184], ["C", 0.8333, 0.6667, 0.184], ["C", 0.8333, 0.1667, 0.184], ["Si", 1.0, 0.5, 0.2266], ["Si", 0.1667, 0.8333, 0.2266], ["Si", 0.0, 0.0, 0.2266], ["Si", 0.1667, 0.3333, 0.2266], ["Si", 0.3333, 0.6667, 0.2266], ["Si", 0.3333, 0.1667, 0.2266], ["Si", 0.5, 0.5, 0.2266], ["Si", 0.6667, 0.8333, 0.2266], ["Si", 0.5, 1.0, 0.2266], ["Si", 0.6667, 0.3333, 0.2266], ["Si", 0.8333, 0.6667, 0.2266], ["Si", 0.8333, 0.1667, 0.2266], ["C", 0.1667, 0.6667, 0.2408], ["C", 0.3333, 0.0, 0.2408], ["C", 0.1667, 0.1667, 0.2408], ["C", 0.3333, 0.5, 0.2408], ["C", 0.5, 0.8333, 0.2408], ["C", 0.5, 0.3333, 0.2408], ["C", 0.6667, 0.6667, 0.2408], ["C", 0.8333, 0.0, 0.2408], ["C", 0.6667, 0.1667, 0.2408], ["C", 0.8333, 0.5, 0.2408], ["C", 0.0, 0.8333, 0.2408], ["C", 0.0, 0.3333, 0.2408], ["H", 0.1667, 0.6667, 0.2648], ["H", 0.3333, 0.0, 0.2648], ["H", 0.1667, 0.1667, 0.2648], ["H", 0.3333, 0.5, 0.2648], ["H", 0.5, 0.8333, 0.2648], ["H", 0.5, 0.3333, 0.2648], ["H", 0.6667, 0.6667, 0.2648], ["H", 0.8333, 0.0, 0.2648], ["H", 0.6667, 0.1667, 0.2648], ["H", 0.8333, 0.5, 0.2648], ["H", 0.0, 0.8333, 0.2648], ["H", 0.0, 0.3333, 0.2648], ["Zr", 0.4049, 0.351, 0.8032], ["O", 0.0017, 0.0658, 0.8229], ["O", 0.4955, 0.2434, 0.8398], ["O", 0.5154, 0.5073, 0.6546], ["Zn", 0.1545, 0.0012, 0.9416], ["Zr", 0.0873, 0.3027, 0.8347], ["O", 0.9893, 0.7902, 0.8226], ["O", 0.5042, 0.9999, 0.961], ["Zr", 0.6918, 0.2596, 0.8199], ["O", 0.3232, 0.165, 0.6541], ["O", 0.9835, 0.1861, 0.8749], ["O", 0.8297, 0.6398, 0.7702], ["O", 0.6646, 0.1137, 0.6992], ["O", 0.6099, 0.3523, 0.789], ["Zn", 0.1875, 0.5471, 0.7948], ["O", 0.504, 0.5102, 0.7702], ["O", 0.5008, 0.3167, 0.7178], ["O", 0.3607, 0.7, 0.7761], ["O", 0.17, 0.8396, 0.6536], ["Zn", 0.1575, 0.1941, 0.8927], ["O", 0.1742, 0.3479, 0.9633], ["O", 0.7892, 0.307, 0.9039], ["O", 0.8669, 0.1415, 0.7563], ["O", 0.3145, 0.9858, 0.8195], ["O", 0.0422, 0.5321, 0.7661], ["O", 0.8269, 0.9512, 0.7058], ["O", 0.4892, 0.8355, 0.7161], ["Zn", 0.9879, 0.0914, 0.732], ["O", 0.1661, 0.8426, 0.7697], ["Zn", 0.8489, 0.3282, 0.9435], ["Zr", 0.1207, 0.972, 0.7984], ["O", 0.827, 0.7743, 0.8674], ["O", 0.3046, 0.9832, 0.7042], ["O", 0.3588, 0.6795, 0.962], ["Zr", 0.8147, 0.0182, 0.796], ["O", 0.9868, 0.3464, 0.707], ["O", 0.9921, 0.982, 0.6532], ["Zn", 0.0207, 0.8116, 0.8801], ["O", 0.4492, 0.0269, 0.7549], ["O", 0.1344, 0.5148, 0.8401], ["O", 0.3326, 0.3487, 0.9068], ["O", 0.493, 0.4962, 0.963], ["O", 0.7283, 0.2864, 0.7418], ["Zr", 0.7985, 0.3238, 0.6892], ["Zn", 0.4913, 0.1624, 0.9396], ["Zn", 0.3481, 0.1348, 0.7381], ["O", 0.274, 0.2877, 0.8486], ["O", 0.1699, 0.3448, 0.6538], ["Zn", 0.9154, 0.9809, 0.8653], ["O", 0.8429, 0.5207, 0.7129], ["O", 0.9853, 0.8123, 0.7052], ["O", 0.329, 0.1558, 0.962], ["O", 0.6711, 0.8463, 0.9638], ["O", 0.287, 0.1669, 0.7801], ["O", 0.6543, 0.4959, 0.8994], ["Zn", 0.7953, 0.7935, 0.7516], ["O", 0.0101, 0.6367, 0.8973], ["Zr", 0.4719, 0.3566, 0.8744], ["Zr", 0.1736, 0.4801, 0.6849], ["Zr", 0.7866, 0.6479, 0.8186], ["O", 0.6733, 0.8277, 0.6534], ["Zr", 0.32, 0.4935, 0.9349], ["O", 0.8368, 0.1889, 0.6531], ["O", 0.8388, 0.6676, 0.6524], ["Zr", 0.6598, 0.4425, 0.7457], ["O", 0.7204, 0.809, 0.8151], ["O", 0.7261, 0.9673, 0.9083], ["O", 0.0693, 0.9941, 0.9021], ["O", 0.2102, 0.8584, 0.8687], ["O", 0.219, 0.5507, 0.9048], ["Zr", 0.4737, 0.6569, 0.7431], ["Zn", 0.7306, 0.0097, 0.6744], ["O", 0.4899, 0.9773, 0.6527], ["Zr", 0.5261, 0.8504, 0.9311], ["Zn", 0.6722, 0.6928, 0.8934], ["Zn", 0.4845, 0.3395, 0.6756], ["O", 0.5104, 0.6655, 0.9133], ["O", 0.3209, 0.5223, 0.7161], ["Zn", 0.779, 0.1434, 0.8857], ["O", 0.156, 0.6695, 0.7051], ["O", 0.9598, 0.9588, 0.7694], ["Zn", 0.8497, 0.0068, 0.9427], ["O", 0.17, 0.1403, 0.7166], ["O", 0.3972, 0.7848, 0.8364], ["Zr", 0.2259, 0.6779, 0.8725], ["O", 0.1609, 0.8358, 0.9614], ["O", 0.992, 0.4917, 0.6551], ["O", 0.8371, 0.6575, 0.9614], ["O", 0.838, 0.1647, 0.9638], ["Zr", 0.7801, 0.7663, 0.6851], ["O", 0.665, 0.3325, 0.6552], ["O", 0.546, 0.5332, 0.838], ["Zr", 0.39, 0.897, 0.7913], ["Zn", 0.016, 0.6618, 0.9407], ["Zr", 0.1544, 0.0157, 0.6829], ["Zn", 0.0019, 0.6658, 0.6747], ["Zr", 0.0327, 0.6826, 0.7409], ["O", 0.6608, 0.3287, 0.9621], ["Zn", 0.6596, 0.503, 0.9435], ["O", 0.6584, 0.6491, 0.721], ["O", 0.4236, 0.8737, 0.8955], ["O", 0.9987, 0.0024, 0.9641], ["Zr", 0.4187, 0.0221, 0.8639], ["Zr", 0.6358, 0.0424, 0.7414], ["O", 0.6602, 0.8681, 0.7608], ["Zn", 0.8288, 0.4757, 0.8826], ["O", 0.7924, 0.4705, 0.8386], ["O", 0.6375, 0.111, 0.8539], ["O", 0.2228, 0.3821, 0.7984], ["O", 0.6231, 0.046, 0.7951], ["Zn", 0.5218, 0.7078, 0.83], ["O", 0.883, 0.2378, 0.8155], ["O", 0.314, 0.664, 0.6552], ["Zn", 0.9332, 0.3435, 0.751], ["O", 0.4437, 0.1664, 0.8971], ["O", 0.9986, 0.4976, 0.9632], ["Zr", 0.3579, 0.8488, 0.6852]]}, "definitions": "The barrier for holes is the channel's valence edge less the insulator's, and that for electrons is the insulator's conduction edge less the channel's. By our own rule, the glass's valence edge passes over one filled level for every 20 anions, which in oxides usually puts it 0.2 to 0.7 eV under the highest, and with nitrogen can put it further. Its conduction edge passes over up to as many empty levels that are spread over fewer than ten atoms.", "run_times": ["r²SCAN and HSE06 on the channel's crystal (8 atoms): 8 s on 16 vCPUs (Intel Xeon).", "melt, quench and vibrations of the glass with PET-MAD, 6 runs (115 atoms): 921 to 3,405 s each on 4 vCPUs (AMD EPYC, Intel Xeon).", "r²SCAN relaxation of the glass in the DFT code, 6 runs (115 atoms): 281 to 724 s each on 16 vCPUs (Intel Xeon).", "levels of the glass in the DFT code, once with HSE06 and twice with dielectric-dependent PBE0, 6 runs (115 atoms): 456 to 703 s each on 16 vCPUs (Intel Xeon).", "melt and quench of the insulator on the channel with PET-MAD, 10 runs (285 atoms): 1,230 to 1,763 s each on 16 vCPUs (AMD EPYC).", "r²SCAN relaxation of the stack in the DFT code, 10 runs (381 atoms): 148 to 641 s each on 16 vCPUs (AMD EPYC, Intel Xeon)."]}